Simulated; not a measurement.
{"material": "amorphous Ge₁₈In₁₆Se₃₇S₂₉", "nominal_atomic_percent": {"Ge": 18.0, "In": 16.0, "S": 29.0, "Se": 37.0}, "how_its_cells_were_made": "A learned potential (a NEP) cooled 6 melts of about 100 atoms (starting temperature 1200 K) at 0.7 K/ps, under 0.3 GPa, and another, PET-MAD, annealed them. VASP, in r²SCAN+rVV10 without spin, then relaxed each glass's atoms and volume at 0 K. The melts were cooled under a load, which was chosen to bring six trial glasses near their measured densities. So fast a quench leaves more disorder than a real glass has, and the composition may really crystallise or unmix.", "cells": 6, "density": {"method": "The volume that VASP's r²SCAN+rVV10 gave after the learned potential's quench.", "known_error": "It was about 4% under the measured density in 32 chalcogenide glasses and films.", "g_per_cm3": 4.18}, "thermal_conductivity": {"method": "Calculated by the harmonic theory of Allen and Feldman, in r²SCAN+rVV10 without spin, by our plane-wave PAW DFT code. That relaxed each cell's atoms again at its volume, to 0.003 eV/Å, and found its force constants by perturbation theory, at 300 eV and Γ. They were interpolated to 4×4×4 wavevectors, with the long-ranged forces of the Born charges. Those forces are left out in cell 5, where the filled and empty levels at that k-point, which may be a defect's, lie within 0.5 eV, and the levels there are smeared by 0.05 eV. A mode's diffusivity sums its couplings to the others by the heat flux, and we gave that sum's delta function a Gaussian's standard deviation of 0.48 to 0.49 meV, which is four spacings of the lower half of the modes. The modes have Bose–Einstein statistics, and the structure is frozen at every temperature. Anharmonicity, the long free paths of sound waves, any electrons' heat and a film's interfaces are left out.", "known_error": "It usually reads low, and it failed its check on changes. For about 35 chalcogenide glasses and films at room temperature, it gave a median of about 0.75 of the measured value, and 0.6 to 1.15 for eight in ten. Most bulk selenides read about 0.7, as did Ge₂Sb₂Te₅, the best-measured film, while one laboratory's films and two Te-rich glasses mostly read high. It followed the changes among bulk Ge–Ga–Se glasses, but among like tellurides it did worse than assuming none. Other temperatures are unchecked, and many such glasses soften or crystallise below 600 K.", "numerical_tests": "In tests on about ten chalcogenide cells, another k-point moved the value at 300 K by up to 4%, and the recommended 500 eV by about 1% at most. Leaving out the Born charges' forces lowered it by 2 to 6%. VASP's force constants, with our own sum, gave 7% more in one cell. Twice the atoms moved GeSe₂'s by −1 ± 3%.", "at_300_k_w_per_m_k": 0.171, "its_standard_error_over_the_cells": 0.003, "by_cell_at_300_k_w_per_m_k": {"1": 0.175, "2": 0.168, "3": 0.181, "4": 0.167, "5": 0.164, "6": 0.174}, "thermal_diffusivity_at_300_k_mm2_per_s": 0.124, "by_temperature_w_per_m_k": {"100 K": 0.149, "150 K": 0.161, "200 K": 0.167, "250 K": 0.17, "300 K": 0.171, "400 K": 0.173, "500 K": 0.174, "600 K": 0.175}}, "minimum_thermal_conductivity": {"method": "Cahill and Pohl's formula, for comparison, with the speeds of sound from Voigt's averages of VASP's r²SCAN+rVV10 elastic constants. For those a learned potential proposed how the ions follow a strain.", "known_error": "It reads high. For about 35 chalcogenides, the value at 300 K was a median 1.3 times the measured one, and 1.1 to 2.1 for eight in ten. Such cells' Young's moduli average about 14% under the measured ones, so the speeds are probably a little low.", "longitudinal_and_transverse_speeds_km_per_s": [2.62, 1.45], "at_300_k_w_per_m_k": 0.33, "at_high_temperature_w_per_m_k": 0.33}, "thermodynamics": {"method": "Our harmonic sums over the same r²SCAN+rVV10 modes of our DFT code, at constant volume.", "known_error": "They weren't checked against measurements. They leave out anharmonicity, expansion, the glass transition and the configurational entropy.", "heat_capacity_j_per_g_k": {"100 K": 0.223, "150 K": 0.275, "200 K": 0.304, "250 K": 0.32, "300 K": 0.33, "400 K": 0.341, "500 K": 0.346, "600 K": 0.349}, "vibrational_entropy_at_300_k_j_per_k_and_mole_of_atoms": 36.9, "zero_point_energy_mev_per_atom": 32.3}, "vibrations": {"method": "Our sums over the same harmonic r²SCAN+rVV10 modes and Allen–Feldman diffusivities of our DFT code, with the cells pooled. A participation ratio is 1 where all atoms share a mode's energy equally.", "known_error": "They weren't checked against measurements. In four cells of various glasses, VASP's wavenumbers agreed within about 5 cm⁻¹ (root mean square). So small a cell describes the lowest band poorly, and overstates a localised mode's participation ratio.", "columns": ["per cent of the modes", "their mean diffusivity in mm²/s", "per cent of the conductivity at 300 K", "their mean participation ratio at Γ", "per cent of the infrared intensity at Γ, by the Born charges of cells 1, 2, 3, 4 and 6"], "by_wavenumber_per_cm": {"0 to 50": [12.0, 0.351, 36.5, 0.38, 1.6], "50 to 100": [22.5, 0.186, 36.1, 0.41, 4.7], "100 to 150": [16.1, 0.103, 14.0, 0.32, 7.7], "150 to 200": [12.2, 0.053, 5.3, 0.19, 12.0], "200 to 250": [10.6, 0.031, 2.7, 0.12, 14.7], "250 to 300": [10.3, 0.036, 2.8, 0.11, 18.3], "300 to 350": [6.5, 0.029, 1.4, 0.07, 15.9], "350 to 400": [6.2, 0.023, 0.9, 0.06, 16.6], "400 to 450": [3.6, 0.014, 0.3, 0.04, 8.7], "450 to 500": [0.1, 0.0, 0.0, 0.02, 0.0]}}, "dielectric_response": {"method": "Perturbation theory in r²SCAN+rVV10 by our DFT code, on one shifted k-point, with the ions' part from the harmonic modes at Γ. One soft mode can dominate that part in a cell, so these are medians over cells 1, 2, 3, 4 and 6.", "known_error": "These weren't checked against measurements, and defect levels in a quenched cell's gap can inflate them. In 99 chalcogenide cells the electronic constant was a median 6% above that of a method in VASP, and the static one 9%. In cell 2, the program warned that the k-points may be too few for this response.", "electronic_dielectric_constant": 6.38, "static_dielectric_constant": 12.8, "mean_born_charges_e": {"Ge": 2.6, "In": 2.96, "S": -1.73, "Se": -1.25}}, "run_times": ["r²SCAN+rVV10 relaxation, perturbation theory with a field and Allen–Feldman sums in our DFT code, 5 runs (100 atoms): 816 to 979 s each on 16 vCPUs (AMD EPYC).", "r²SCAN+rVV10 relaxation, perturbation theory and Allen–Feldman sums in our DFT code (100 atoms): 761 s on 16 vCPUs (AMD EPYC)."]}